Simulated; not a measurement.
{"formula": "EuCuIn4", "space_group": "Cmcm", "property": "magnetic moments under pressure", "method": {"name": "r²SCAN, from cells of slightly less and more volume with the shape and atoms relaxed, at 0 K", "program": "dft", "known_error": "In our tests of r²SCAN on three strongly magnetic metals, the net moment's fall with pressure was within 12% of the measured one in two of them, but three times too small in YFe₂, and in 29 crystals whose d ln m/d ln V was 1 or more, another meta-GGA found no magnetic order in half, and typically differed by a factor of two in the rest."}, "notes": ["The remaining notes are on the crystal's structure and ground state.", "r²SCAN puts Eu's filled 4f levels too high, which narrows the gap of a compound of divalent Eu or closes it, and its volume can be 5% too small.", "r²SCAN can choose the wrong magnetic order in a metal."], "values": {"log_moment_slope_with_log_volume": 0.02, "hydrostatic_bulk_modulus_GPa": 54.9}, "structure": {"cell": {"a": 4.501, "b": 16.994, "c": 7.363}, "sites": [["Eu", "4c", 0, 0.3807, 0.25], ["Cu", "4c", 0, 0.7268, 0.25], ["In", "4a", 0, 0, 0], ["In", "4c", 0, 0.5721, 0.25], ["In", "8f", 0, 0.186, 0.0488]], "relaxed_in": "r²SCAN", "starting_structure": "a measured one from the Crystallography Open Database"}, "ground_state": {"method": "r²SCAN", "program": "dft", "energy_above_hull_meV_per_atom": 0, "magnetic_order": "antiferromagnetic"}, "notes_on_the_results": {"notes": ["With 2% less and more volume (steps of 0.02 in ln V), and the shape and atoms relaxed, in the same magnetic order, the pressure changes by +1.15 and −1.04 GPa, which is a bulk modulus of 54.9 GPa. Each 1% of volume changes a by 0.29%, b by 0.35% and c by 0.36%.", "The integral of the spin density's size, which is 1.21 μB per atom, changes by −0.04% when squeezed and by +0.04% when stretched, so d ln m/d ln V is 0.02."]}, "run_times": {"this_property": ["r²SCAN relaxation in a fixed cell, 11 runs (24 atoms, 180 k-points, spin-polarised): from 1.9 min (1 step) to 3.6 min (3 steps) on 16 vCPUs (AMD EPYC), summing to 33 min."]}}